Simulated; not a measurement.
{"formula": "ZnCrTeO6", "space_group": "P-31c", "property": "relaxed structure and formation energy", "method": {"name": "r²SCAN", "program": "dft", "known_error": "On oxides and halides in our tests, it missed measured formation enthalpies by 0.07 eV per atom and volumes by 1% on average. Its competing phases and elements may have used any of our builds. Put on one zero, their energies agreed within 0.13 meV per atom in nine of ten, but about one magnetic run in fifty ended in another state."}, "notes": ["A learned potential took the relaxation's first steps, and DFT finished it. No distortion of lower symmetry was looked for, except any that an order of spins or orbitals brings, so the crystal may be unstable against one.", "The values with spin–orbit coupling rest on a further run, with no atom moved and the spins started along c. All the others leave it out.", "The hull is built from a list of measured and predicted phases of these elements, in the same method. Most of those were relaxed by a learned potential and then loosely by DFT, which in a few left the potential's cell as it was.", "In our tests the cohesive energies of 22 transition metals missed by 0.4 eV per atom on average, and a compound carries its elements' errors in proportion.", "Our list of phases has no other structure of this formula, so none was compared.", "r²SCAN can choose the wrong magnetic order, or give one to a crystal that really has none."], "caution": "Some of these results are doubtful; see the notes after them.", "structure": {"cell": {"a": 5.012, "c": 8.952}, "sites": [["Zn", "2b", 0, 0, 0], ["Cr", "2c", "1/3", "2/3", 0.25], ["Te", "2d", "2/3", "1/3", 0.25], ["O", "12i", 0.0026, 0.3572, 0.134]], "relaxed_in": "r²SCAN", "before_relaxation": {"source": "a calculated one from the Alexandria database", "space_group": "P-31c", "cell": {"a": 5.09, "c": 9.085}, "sites": [["Zn", "2b", 0, 0, 0], ["Cr", "2c", "1/3", "2/3", 0.25], ["Te", "2d", "2/3", "1/3", 0.25], ["O", "12i", 0.0016, 0.355, 0.1344]]}}, "values": {"formation_energy_eV_per_atom": -1.518, "energy_above_hull_meV_per_atom": 62, "cohesive_energy_eV_per_atom": 4.22, "band_gap_eV": 0.45, "gap_is_direct": true, "least_direct_gap_eV": 0.45, "density_g_per_cm3": 5.82, "volume_Å3_per_atom": 10.82, "magnetic_order": "ferromagnetic", "kind_of_order_is_decided_in_this_method": true, "net_moment_μB_per_formula_unit": 2.0, "formation_energy_with_spin_orbit_eV_per_atom": -1.51, "band_gap_with_spin_orbit_eV": 0.45, "dimensions_of_bonding": 3, "is_polar": false, "nearest_neighbours_Å": {"Cr–O": 1.91, "Te–O": 1.93, "Zn–O": 2.15}, "neighbours": {"Zn": "6 O at 2.15 Å [ZnO₆ octahedron]", "Cr": "6 O at 1.91 Å [CrO₆ octahedron, angles 83 to 93°]", "Te": "6 O at 1.93 Å [TeO₆ octahedron, angles 82 to 94°]", "O": "1 Cr at 1.91 Å, 1 Te at 1.93 Å and 1 Zn at 2.15 Å"}, "shortest_distances_of_other_pairs_Å": {"Zn–Cr": 3.66}, "lowest_mixture_of_other_formulas": [{"formula": "ZnTeO4", "space_group": "Pbcn", "share_of_atoms": 0.444, "formation_energy_eV_per_atom": -1.255, "structure_is_by_analogy": true}, {"formula": "Cr2TeO6", "space_group": "P4_2/mnm", "share_of_atoms": 0.333, "formation_energy_eV_per_atom": -1.886}, {"formula": "ZnCrO4", "space_group": "Cmcm", "share_of_atoms": 0.222, "formation_energy_eV_per_atom": -1.774, "structure_is_from": "the Materials Project"}], "energy_above_that_mixture_meV_per_atom": 62}, "notes_on_the_results": {"notes": ["Through its 6 O, Zn shares corners with 6 Cr and 6 Te. Through its 6 O, Cr shares edges with 3 Te, and corners with 6 Zn. Through its 6 O, Te shares edges with 3 Cr, and corners with 6 Zn.", "The formation energy is relative to hcp Zn, antiferromagnetic bcc Cr, trigonal Te and O₂ molecules.", "A distortion to a lower symmetry strains the crystal by up to 1.3% and shifts atoms by up to 0.08 Å, which is averaged out in the structure that is given. Before that averaging, Cr has 6 O (2 at 1.84, 2 at 1.94 and 2 at 1.96 Å).", "The band gap is direct, at a point near k = (0.5, −0.25, 0.37). Both edges of the gap belong to the majority spin. The conduction bands are as low at a point near k = (0.4, −0.2, 0.33), to within 0.01 eV. Here k is in the reciprocal axes of the conventional cell.", "Without a U, the gap in r²SCAN of a compound with moments on an open d shell can be several times too narrow."]}, "run_times": {"relaxation_and_ground_state": ["The learned potential PET-OMat, first guess at the structure, which DFT may not use (18 atoms): 10 s on 4 vCPUs (AMD EPYC).", "r²SCAN single point, 5 runs (18 atoms): from 12 s (196 k-points, light settings) to 31 s (150 k-points, spin-polarised, light settings) on 4 vCPUs (AMD EPYC), summing to 96 s.", "r²SCAN single point, 26 runs (spin-polarised): from 9 s (18 atoms, 192 k-points, light settings) to 57 s (72 atoms, 48 k-points, light settings) on 16 vCPUs (AMD EPYC), summing to 8.0 min.", "r²SCAN relaxation, 3 runs (spin-polarised): from 21 s (18 atoms, 256 k-points, 6 steps) to 47 s (18 atoms, 216 k-points, 11 steps) on 16 vCPUs (AMD EPYC), summing to 1.7 min.", "r²SCAN single point with band energies, 4 runs (18 atoms, spin-polarised): from 13 s (60 k-points, bands at 19 k-points) to 29 s (180 k-points, bands at 175 k-points) on 16 vCPUs (AMD EPYC), summing to 76 s.", "r²SCAN+SOC single point with band energies (18 atoms, 60 k-points, bands at 19 k-points): 74 s on 16 vCPUs (AMD EPYC).", "Together these used 3.4 vCPU-hours."]}}